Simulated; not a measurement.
{"material": "amorphous SiO₂/largely crystalline HfO₂ with an oxide layer of 50% Gd and 50% Sc, at 3.6×10¹⁴ cations/cm²", "family": "thinner and thicker dipole layers between amorphous silica and largely crystalline hafnia", "design": {"dopant": "Gd", "codopant": "Sc", "share": 50, "cations": 4}, "added_cations_1e14_per_cm2": {"Gd": 1.81, "Sc": 1.81}, "method": "Learned potentials made this structure. NEP89 quenched the two films, and PET-MAD relaxed them, and then, with every mass set to 25 u, melted the middle of the stack at 5000 K, held it at 3200 K for 4.5 ps, cooled it to 1400 K in 9 ps and then to 100 K, and relaxed it. r²SCAN in VASP at 420 eV (PAW, Γ point, dipole correction) then relaxed it for up to 12 steps, towards 0.12 eV/Å. Atoms tagged 0 stayed where the potentials put them, and those tagged 2 moved as one body. A threshold shift is the vacuum step of a blank, which is the same stack with a layer of HfO₂, less this stack's. The learned potential is poor for open 4f shells, so it melted Y in place of Gd, and only the DFT relaxation tells the two apart. There Gd is trivalent, with its 4f electrons held in the core, so their levels are left out of the gap. Our DFT code has no PAW file of Eu, Gd or Yb with 4f in the core, so VASP calculated these cells. The undoped ones are our DFT code's. The blank's layer has as many cations as this one. What HSE06 adds to the blank is taken from a blank with eight. No cell was tested for whether bonds still join the silica to the hafnia.", "check_against_measurements": "At this dose the method failed its check. With La, Al and Y, mean shifts from the blank were 0.165 V off, where predicting no shift gives 0.166, though the three came out in the measured order. From the stack with no layer, which wasn't the check's zero, they were 0.05 V off. The measured values were interpolated or scaled from other doses, and the other elements and quantities are unchecked at this one. Measured with Gd alone, in other stacks: about −0.35 V from a cap of unknown dose, though +0.11 V without the gate's silicon overlayer (Caraveo-Frescas et al., Applied Physics Letters, 2012). Measured with Sc alone, in other stacks: −0.05 V for a whole film of its oxide, with fixed charge taken out (Adachi et al., ECS Transactions 11(4), 157, 2007).", "limits": "There is no silicon channel, gate metal or fixed charge, and the layer was put at the interface by hand. The potentials have no explicit long-range electrostatics. PET-MAD's energies favour large dipoles more than r²SCAN's do, so it probably exaggerates differences between layers. The slab's free faces can set its gap. The melt's height is fixed by an assumed volume for each oxide, which the added thickness mostly repeats.", "note": "This is one small glass. Its step scatters from glass to glass by 0.6 to 1.2 V, depending on the layer, so only the mean of many is a prediction. A state's shares are of its weight inside VASP's PAW spheres, and another division would give other shares.", "zero_of_the_shifts": "The blank only adds HfO₂ to HfO₂, which should shift nothing, yet its vacuum step lies 0.21 ± 0.05 V from that of the stack with no layer, for an unknown cause. So the zero of these shifts is unsure by about that much, and those from the blank were mostly more negative than the measured ones. This layer's mean shift is negative from the blank and positive from the stack with no layer, so the calculation doesn't show which way it moves a threshold.", "threshold_shift_of_all_cells_V": {"mean": -0.132, "standard_error": 0.083, "cells": 128, "mean_from_the_stack_with_no_layer": 0.081}, "r2SCAN": {"vacuum_step_hafnia_less_silica_eV": -0.821, "slab_gap_eV": 3.359, "highest_filled_state_shares": {"O": 0.92, "Si": 0.0, "Hf": 0.07, "Sc": 0.0, "Gd": 0.0}, "lowest_empty_state_shares": {"O": 0.09, "Si": 0.01, "Hf": 0.04, "Sc": 0.84, "Gd": 0.01}, "threshold_shift_V": -0.408, "largest_force_left_eV_per_angstrom": 1.94, "dopants": {"Gd": {"effective_coordination_number": 4.02, "oxygen_bond_angstrom": 2.225, "share_of_its_oxygens_on_Si": 0.38, "share_of_its_oxygens_on_Hf": 0.62}, "Sc": {"effective_coordination_number": 4.12, "oxygen_bond_angstrom": 2.064, "share_of_its_oxygens_on_Si": 0.56, "share_of_its_oxygens_on_Hf": 0.56}}, "Si_O_Si_bridges": 42, "oxygens_on_one_Si": 12, "O_O_bonds": 0}, "structure_from_the_learned_potentials": {"cell_angstrom": [10.5, 10.5, 28.0], "elements": "O Si Si O O O Si O O O O Si O Si Si O Si Si O O O Si Si O O O O O O O O O Si O O O Si Si O O O Si O O O O Si O Si O Si O O O O Si O O Si Si O O Si Si O O Si O Si O O O Hf O O Hf O O Hf O O O Hf Hf Hf O O Hf O O Hf O O Hf O O O Hf O O O O O O Hf Hf O O O O O O O O O O O Hf Hf O O O O O O Hf Hf O O Hf O O Hf Hf Hf O O O O Hf O Hf Hf Hf Sc O Sc Gd O Gd O O O O", "tags": "1101111001111010111110111011011110010100000000110000011001111100100100001221221122211221221112221111111221112112122212211121221222112222211112211111111111", "positions_angstrom": [[1.811, 2.983, 9.858], [1.772, 9.507, 9.392], [0.545, 3.571, 9.056], [1.64, 0.601, 9.038], [10.268, 4.414, 10.205], [10.067, 2.344, 12.939], [6.453, 3.224, 11.782], [4.433, 6.752, 5.47], [5.133, 9.379, 5.965], [8.228, 9.867, 10.663], [4.884, 5.536, 9.686], [9.829, 5.802, 10.944], [0.234, 10.237, 13.22], [8.955, 9.348, 7.106], [6.616, 8.566, 13.978], [5.259, 4.156, 5.525], [2.189, 6.398, 11.229], [7.013, 0.03, 11.538], [3.747, 5.992, 14.206], [4.834, 3.155, 12.203], [9.151, 5.64, 12.384], [8.358, 6.497, 8.36], [3.866, 7.455, 13.487], [6.958, 4.05, 13.071], [7.011, 1.655, 11.672], [4.256, 7.725, 7.907], [8.853, 6.576, 9.887], [0.622, 6.736, 11.2], [6.817, 6.023, 8.283], [3.938, 1.43, 9.994], [10.416, 4.261, 14.692], [8.601, 5.979, 16.41], [4.653, 0.001, 9.563], [9.848, 2.943, 8.082], [9.446, 10.3, 8.32], [3.345, 8.484, 14.618], [4.066, 5.213, 5.904], [2.333, 1.52, 10.148], [5.896, 3.523, 7.936], [5.955, 1.586, 6.01], [10.474, 4.151, 5.793], [6.244, 3.152, 6.39], [1.408, 8.662, 8.143], [2.59, 8.597, 5.902], [10.284, 9.016, 6.18], [8.441, 7.936, 7.68], [9.806, 2.714, 14.51], [10.058, 1.089, 10.773], [6.064, 0.06, 6.624], [7.864, 3.404, 6.203], [1.165, 8.214, 6.61], [2.559, 4.74, 5.456], [1.379, 4.453, 7.959], [5.682, 10.083, 10.716], [3.001, 7.497, 12.122], [1.242, 4.994, 6.407], [0.971, 6.608, 6.439], [2.609, 6.59, 9.658], [0.243, 1.012, 12.276], [9.641, 10.236, 9.96], [5.45, 7.727, 13.203], [6.753, 3.959, 10.324], [9.262, 3.897, 6.868], [3.867, 6.323, 8.696], [3.371, 9.452, 9.753], [5.434, 0.229, 8.124], [4.122, 8.143, 6.309], [0.455, 9.289, 10.338], [6.134, 4.733, 8.997], [9.126, 5.378, 7.51], [7.634, 10.082, 6.467], [3.843, 5.244, 7.502], [3.727, 7.894, 16.529], [5.641, 7.733, 20.728], [5.64, 10.456, 20.534], [7.703, 2.328, 17.149], [9.141, 7.732, 20.726], [7.393, 5.247, 22.489], [0.542, 2.172, 17.17], [7.241, 9.12, 18.203], [9.143, 10.456, 20.534], [0.39, 2.806, 22.539], [9.141, 3.954, 22.116], [8.974, 5.236, 18.322], [9.201, 9.966, 18.393], [3.89, 5.247, 22.489], [9.139, 2.482, 20.726], [5.708, 10.477, 18.438], [3.89, 8.055, 22.541], [7.39, 2.805, 22.544], [9.27, 5.964, 14.328], [0.425, 9.135, 18.778], [6.2, 8.973, 15.5], [9.142, 9.203, 22.118], [0.391, 8.055, 22.54], [0.392, 10.498, 22.491], [1.904, 3.777, 17.013], [2.126, 10.137, 18.394], [7.427, 1.135, 18.906], [7.845, 7.519, 14.371], [9.241, 8.783, 16.571], [9.225, 0.957, 17.088], [7.362, 6.474, 18.766], [0.39, 5.248, 22.489], [2.142, 3.953, 22.115], [7.458, 7.746, 16.677], [0.352, 1.731, 15.254], [3.037, 3.499, 14.375], [7.391, 10.496, 22.491], [3.982, 1.167, 18.926], [2.367, 1.165, 16.992], [9.143, 5.207, 20.531], [5.136, 3.991, 16.47], [2.142, 10.456, 20.534], [5.642, 5.207, 20.533], [5.642, 2.482, 20.728], [7.189, 3.965, 18.234], [5.642, 3.954, 22.116], [7.39, 6.618, 21.015], [1.899, 1.355, 11.77], [2.39, 4.948, 11.881], [3.866, 6.482, 18.87], [2.142, 2.481, 20.726], [0.573, 1.159, 18.901], [3.891, 2.806, 22.542], [3.891, 1.367, 21.017], [5.554, 5.246, 18.229], [7.392, 8.055, 22.543], [2.14, 5.207, 20.532], [2.141, 9.203, 22.116], [1.962, 8.975, 16.709], [0.36, 5.964, 18.773], [0.39, 6.617, 21.015], [5.642, 9.203, 22.118], [0.39, 1.367, 21.016], [2.14, 7.733, 20.724], [3.891, 10.497, 22.492], [5.546, 6.732, 16.779], [2.529, 6.261, 16.625], [2.264, 5.283, 18.414], [9.569, 3.464, 17.655], [7.39, 1.367, 21.017], [3.89, 6.618, 21.015], [3.908, 2.504, 17.323], [2.9, 3.202, 12.455], [7.035, 9.802, 13.0], [1.924, 5.072, 15.09], [0.474, 9.042, 15.117], [8.33, 2.699, 15.205], [5.186, 4.332, 14.321], [5.73, 1.435, 16.973], [3.904, 3.935, 18.698], [0.456, 6.877, 14.576], [4.13, 9.225, 18.02]]}, "structure_after_r2SCAN": {"cell_angstrom": [10.5, 10.5, 28.0], "elements": "O Si Si O O O Si O O O O Si O Si Si O Si Si O O O Si Si O O O O O O O O O Si O O O Si Si O O O Si O O O O Si O Si O Si O O O O Si O O Si Si O O Si Si O O Si O Si O O O Hf O O Hf O O Hf O O O Hf Hf Hf O O Hf O O Hf O O Hf O O O Hf O O O O O O Hf Hf O O O O O O O O O O O Hf Hf O O O O O O Hf Hf O O Hf O O Hf Hf Hf O O O O Hf O Hf Hf Hf Sc O Sc Gd O Gd O O O O", "tags": "1101111001111010111110111011011110010100000000110000011001111100100100001221221122211221221112221111111221112112122212211121221222112222211112211111111111", "positions_angstrom": [[1.865, 3.032, 9.784], [1.838, 9.53, 9.375], [0.545, 3.571, 9.056], [1.773, 0.635, 9.079], [10.29, 4.437, 10.206], [10.193, 2.675, 12.634], [6.561, 3.177, 11.612], [4.433, 6.752, 5.47], [5.133, 9.379, 5.965], [8.359, 9.845, 10.67], [4.903, 5.554, 9.693], [9.872, 5.833, 10.938], [0.337, 10.54, 13.151], [8.955, 9.348, 7.106], [6.807, 8.732, 13.814], [5.259, 4.156, 5.525], [2.311, 6.261, 11.271], [7.086, 0.041, 11.395], [4.097, 6.116, 13.929], [4.969, 3.235, 12.109], [9.105, 5.83, 12.345], [8.358, 6.497, 8.36], [4.173, 7.561, 13.183], [7.275, 3.866, 12.844], [7.038, 1.642, 11.324], [4.256, 7.725, 7.907], [8.967, 6.632, 9.842], [0.743, 6.633, 11.321], [6.817, 6.023, 8.283], [4.061, 1.415, 10.016], [10.869, 4.758, 14.264], [9.107, 6.335, 16.096], [4.698, -0.035, 9.56], [9.848, 2.943, 8.082], [9.446, 10.3, 8.32], [3.712, 8.686, 14.225], [4.066, 5.213, 5.904], [2.47, 1.631, 10.155], [5.896, 3.523, 7.936], [5.955, 1.586, 6.01], [10.474, 4.151, 5.793], [6.244, 3.152, 6.39], [1.408, 8.662, 8.143], [2.59, 8.597, 5.902], [10.284, 9.016, 6.18], [8.441, 7.936, 7.68], [10.231, 3.237, 14.16], [10.173, 1.167, 10.655], [6.064, 0.06, 6.624], [7.864, 3.404, 6.203], [1.165, 8.214, 6.61], [2.559, 4.74, 5.456], [1.379, 4.453, 7.959], [5.77, 9.969, 10.642], [3.243, 7.465, 11.879], [1.242, 4.994, 6.407], [0.971, 6.608, 6.439], [2.577, 6.392, 9.654], [0.358, 1.269, 12.154], [9.737, 10.262, 9.94], [5.801, 7.737, 12.984], [6.867, 4.009, 10.234], [9.262, 3.897, 6.868], [3.867, 6.323, 8.696], [3.427, 9.415, 9.74], [5.434, 0.229, 8.124], [4.122, 8.143, 6.309], [0.535, 9.314, 10.342], [6.134, 4.733, 8.997], [9.126, 5.378, 7.51], [7.634, 10.082, 6.467], [3.843, 5.244, 7.502], [4.372, 8.359, 16.189], [6.232, 8.207, 20.301], [6.23, 10.93, 20.108], [8.091, 2.908, 16.817], [9.731, 8.206, 20.3], [7.983, 5.72, 22.062], [1.014, 2.638, 16.777], [7.705, 9.558, 17.846], [9.734, 10.93, 20.108], [0.98, 3.28, 22.112], [9.731, 4.428, 21.689], [9.587, 5.646, 18.003], [9.646, 10.463, 17.946], [4.48, 5.721, 22.063], [9.729, 2.956, 20.3], [6.212, 10.903, 18.05], [4.48, 8.529, 22.115], [7.981, 3.279, 22.118], [9.729, 6.433, 14.132], [0.956, 9.772, 18.16], [6.261, 9.128, 15.315], [9.732, 9.677, 21.691], [0.982, 8.529, 22.114], [0.982, 10.971, 22.065], [2.136, 4.372, 16.654], [2.714, 10.683, 17.984], [7.963, 1.593, 18.472], [8.143, 7.87, 14.232], [9.631, 9.12, 16.273], [9.736, 1.436, 16.638], [7.965, 6.961, 18.356], [0.98, 5.721, 22.063], [2.732, 4.427, 21.689], [7.904, 8.049, 16.49], [1.003, 2.391, 14.766], [3.985, 3.601, 14.809], [7.981, 10.97, 22.065], [4.522, 1.664, 18.451], [2.865, 1.643, 16.536], [9.733, 5.68, 20.105], [6.4, 4.11, 16.219], [2.732, 10.93, 20.108], [6.232, 5.681, 20.107], [6.232, 2.956, 20.302], [7.858, 4.401, 18.206], [6.232, 4.427, 21.69], [7.981, 7.092, 20.589], [2.046, 1.55, 11.785], [2.514, 4.89, 12.18], [4.49, 6.869, 18.495], [2.732, 2.955, 20.3], [1.21, 1.748, 18.528], [4.481, 3.28, 22.116], [4.481, 1.84, 20.591], [6.157, 5.546, 17.912], [7.982, 8.529, 22.117], [2.73, 5.681, 20.106], [2.732, 9.677, 21.69], [2.691, 9.467, 16.342], [0.94, 6.461, 18.404], [0.98, 7.091, 20.588], [6.232, 9.677, 21.691], [0.98, 1.841, 20.59], [2.731, 8.207, 20.298], [4.481, 10.971, 22.066], [6.091, 6.884, 16.382], [3.092, 6.737, 16.28], [2.827, 5.751, 18.016], [10.059, 3.897, 17.292], [7.98, 1.841, 20.591], [4.481, 7.092, 20.589], [4.535, 2.859, 16.61], [3.226, 3.176, 12.916], [7.084, 10.055, 12.94], [2.364, 5.501, 14.92], [0.962, 9.395, 14.968], [8.832, 3.262, 14.955], [5.91, 4.801, 14.183], [6.239, 1.664, 16.484], [4.434, 4.363, 17.939], [0.932, 7.299, 14.368], [4.69, 9.624, 17.76]]}, "run_times": ["melt and quench of 2 cells with the learned potential PET-MAD, 64 runs (154 atoms): 2,725 to 5,747 s each on 4 vCPUs (AMD EPYC, Intel Xeon).", "r²SCAN relaxation in VASP, 128 runs (154 atoms): 889 to 4,118 s each on 16 vCPUs (AMD EPYC, Intel Xeon).", "HSE06 single point in VASP, 4 runs (154 atoms): 1,072 to 1,148 s each on 16 vCPUs (AMD EPYC, Intel Xeon)."]}